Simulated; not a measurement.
{"formula": "CaPtInSn", "space_group": "Cmc2_1", "property": "electric field gradients and quadrupole couplings", "method": {"name": "r²SCAN", "program": "dft", "known_error": "These runs use's own PAW data, which differ from the ground state's."}, "notes": ["The gradients are for atoms at rest. Vzz is the tensor's principal value of largest size. A coupling is the size of eQVzz/h, for the isotope's tabulated quadrupole moment Q (Stone, IAEA, INDC(NDS)-0833, 2021).", "Spin–orbit coupling is left out, which can move the gradients at and beside Pt, In and Sn. In our tests it moved some heavy elements' by next to nothing, and Bi's in Bi₂Se₃ by over half.", "We haven't compared a gradient at Pt with measurement, so the known error doesn't cover it."], "caution": "Some of these results are doubtful; see the notes after them.", "values": {"sites": {"Ca": {"Vzz_1e21_V_per_m2": -2.77, "asymmetry": 0.99, "isotope": "43Ca", "quadrupole_coupling_size_MHz": 2.73, "highest_NQR_line_MHz": 0.523}, "Pt": {"Vzz_1e21_V_per_m2": -7.95, "asymmetry": 0.69, "Vzz_axis": "along a"}, "In": {"Vzz_1e21_V_per_m2": 8.65, "asymmetry": 0.06, "isotope": "115In", "quadrupole_coupling_size_MHz": 161, "highest_NQR_line_MHz": 26.9}, "Sn": {"Vzz_1e21_V_per_m2": 10.1, "asymmetry": 0.17}}}, "structure": {"cell": {"a": 4.446, "b": 10.789, "c": 7.543}, "sites": [["Ca", "4a", 0, 0.0705, 0], ["Pt", "4a", 0, 0.2109, 0.4976], ["In", "4a", 0, 0.3618, 0.2002], ["Sn", "4a", 0, 0.356, 0.7975]], "relaxed_in": "r²SCAN", "starting_structure": "a calculated one from the Open Quantum Materials Database"}, "ground_state": {"method": "r²SCAN", "program": "dft", "energy_above_hull_meV_per_atom": 0, "magnetic_order": "none"}, "notes_on_the_results": {"notes": ["By Löwdin's projections in the DFT code, Pt's d orbitals hold 9.09 electrons, and dxy + dx²−y² − (dxz + dyz)/2 − dz² is −0.03, with z along the axis of Vzz. These counts move charge from anions to cations, so they compare only between sites with like neighbours, and to about 0.03 electron. A positive imbalance makes Vzz more positive, but uneven p orbitals, which aren't counted, often outweigh it.", "The gradient at Pt is what is left of large parts that cancel.", "At Ca, In and Sn, a coarser mesh of k-points may change the gradient by up to a quarter, or by 0.04 × 10²¹ V/m² where it is small.", "Where the asymmetry is near 1, Vzz's sign and axis say little."]}, "run_times": {"this_property": ["r²SCAN single point with electric field gradients (8 atoms, 2,240 k-points): 2.5 min on 4 vCPUs (Intel Xeon).", "r²SCAN single point with electric field gradients on a coarser k-mesh as a check (8 atoms, 1,080 k-points): 1.9 min on 4 vCPUs (Intel Xeon).", "r²SCAN single point (8 atoms, 540 k-points): 64 s on 4 vCPUs (AMD EPYC).", "Together these used 22 vCPU-minutes."]}}